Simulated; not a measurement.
{"formula": "GaAl2As3", "space_group": "Cc", "property": "surface energy and band edges", "of": {"face": "(0 1 0)", "termination": "GaAlAs2, with Al2As2 at 2.01 Å beneath it as cut"}, "method": {"name": "r²SCAN on a slab, with HSE06 for the band edges that are marked so", "program": "dft", "known_error": "In our tests on ten faces, ionisation energies were on average 0.4 eV off in HSE06 and 0.8 in r²SCAN, and up to 1.1 and 1.7 too low (MgO), and seven faces' affinities 0.3 and 0.4 eV off on average, and up to 0.9 and 1.2; the surface energy is untested."}, "notes": ["The band edges are the crystal's own, and leave out the face's states in the gap.", "The cut breaks 4.4 Al–As (2.46 Å) and 4.4 Ga–As (2.46 Å) bonds per nm², for the two new faces together.", "The slab is bare and stoichiometric. A learned potential (PET-OMat) chose its cut and starting positions, from which r²SCAN relaxed it, with its middle held. A reconstruction may have been missed.", "The remaining notes are on the crystal's structure and ground state.", "The gap in r²SCAN is typically 20 to 30% too narrow, by our tests."], "structure": {"cell": {"a": 6.948, "b": 12.043, "c": 6.948, "beta": 109.41}, "sites": [["Ga", "4a", 0, 0.0831, 0], ["Al", "4a", 0.0001, 0.2499, 0.4999], ["Al", "4a", 0.4993, 0.0834, 0.4999], ["As", "4a", 0.3745, 0.4166, 0.1248], ["As", "4a", 0.3749, 0.2501, 0.6251], ["As", "4a", 0.3752, 0.0834, 0.125]], "relaxed_in": "r²SCAN", "starting_structure": "a calculated one from the Alexandria database", "slab": {"atoms": 36, "thickness_A": 18.1, "surface_cell": {"a": 6.95, "b": 6.95, "gamma": 70.6}}}, "values": {"surface_energy_J_per_m2": 0.78, "ionisation_energy_eV": 5.47, "electron_affinity_eV": 3.68, "ionisation_energy_hse06_eV": 5.65, "electron_affinity_hse06_eV": 3.58, "gap_at_face_eV": 1.25, "empty_surface_states_below_conduction_bottom_eV": 0.54, "tensile_surface_stress_averaged_over_directions_N_per_m": 0.6, "outer_atoms_move_out_from_slab_middle_A": {"As": 0.22, "Ga": -0.47, "Al": -0.48}}, "ground_state": {"method": "r²SCAN", "program": "dft", "energy_above_hull_meV_per_atom": 3, "magnetic_order": "none"}, "run_times": {"this_property": ["The learned potential PET-OMat, first guess at the structure, which DFT may not use (12 atoms): 6 s on 4 vCPUs (AMD EPYC).", "The learned potential PET-OMat, screening and relaxations of candidate slabs, 5 runs (at most 128 atoms): from 27 s (1 face) to 4.4 min (15 faces) on 16 vCPUs, summing to 8.4 min.", "r²SCAN relaxation in a fixed cell, 4 runs (cell with vacuum): from 16 s (24 atoms, 9 k-points, 4 steps) to 91 s (108 atoms, 3 k-points, 4 steps) on 16 vCPUs (AMD EPYC), summing to 3.3 min.", "r²SCAN single point, 10 runs: from 11 s (12 atoms, 36 k-points) to 1.9 min (36 atoms, 9 k-points, cell with vacuum) on 4 vCPUs (AMD EPYC), summing to 5.8 min.", "r²SCAN single point, 19 runs: from 17 s (72 atoms, 2 k-points, cell with vacuum) to 3.7 min (72 atoms, 40 k-points, cell with vacuum) on 16 vCPUs (AMD EPYC), summing to 24 min.", "r²SCAN single point with band energies, 2 runs (cell with vacuum): 46 s (36 atoms, 9 k-points, bands at 20 k-points) and 4.6 min (108 atoms, 6 k-points, bands at 11 k-points) on 16 vCPUs (AMD EPYC).", "r²SCAN single point with band energies, 2 runs (12 atoms, bands at 1 k-point): 10 s (3×3×3 k-mesh) and 13 s (36 k-points) on 4 vCPUs (AMD EPYC).", "HSE06 single point with band energies (12 atoms, 36 k-points, bands at 1 k-point): 42 s on 16 vCPUs (Intel Xeon).", "HSE06 single point, 2 runs (cell with vacuum): 2.5 min (24 atoms, 4 k-points) and 31 min (72 atoms, 2 k-points) on 16 vCPUs (AMD EPYC).", "Together these used 20 vCPU-hours.", "These runs were for 8 cuts of its faces together."]}}